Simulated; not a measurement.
{"formula": "Ba7Se5S", "space_group": "Cmcm", "property": "electric field gradients and quadrupole couplings", "method": {"name": "r²SCAN+rVV10", "program": "dft", "known_error": "In our tests on 74 crystals, none a known magnet or with a U, 83 quadrupole couplings lay typically 10% from the measured ones, but small ones can be far off, and in four salts with nearly degenerate d orbitals Fe's Mössbauer splittings were mostly 1.6 to 3 times too large."}, "notes": ["The gradients are for atoms at rest. Vzz is the tensor's principal value of largest size. A coupling is the size of eQVzz/h, for the isotope's tabulated quadrupole moment Q (Stone, IAEA, INDC(NDS)-0833, 2021). A site's number counts its element's sites in the structure's order.", "The gradients are those of the magnetic state, whose order, uneven filling of the orbitals or slight distortion can give a site a gradient or an asymmetry that the structure's symmetry forbids. Where it makes a site's atoms differ, the largest is given. An NQR line leaves out the hyperfine field of that order, which would split it.", "The remaining notes are on the crystal's structure and ground state.", "r²SCAN+rVV10 can give a metal moments that are too large, or that the real one lacks, and can choose the wrong order."], "caution": "Some of these results are doubtful; see the notes after them.", "structure": {"cell": {"a": 4.586, "b": 15.241, "c": 27.349}, "sites": [["Ba", "4c", 0, 0.4497, 0.25], ["Ba", "8f", 0, 0.0855, 0.6063], ["Ba", "8f", 0, 0.1852, 0.1811], ["Ba", "8f", 0, 0.3618, 0.536], ["Se", "4a", 0, 0, 0], ["Se", "8f", 0, 0.2747, 0.0756], ["Se", "8f", 0, 0.4517, 0.646], ["S", "4c", 0, 0.7951, 0.25]], "relaxed_in": "r²SCAN+rVV10", "starting_structure": "a calculated one from the Alexandria database"}, "values": {"sites": {"Ba1": {"Vzz_1e21_V_per_m2": -0.3, "asymmetry": 0.67, "isotope": "137Ba", "quadrupole_coupling_size_MHz": 1.71, "highest_NQR_line_MHz": 0.918}, "Ba2": {"Vzz_1e21_V_per_m2": 11.9, "asymmetry": 0.03, "isotope": "137Ba", "quadrupole_coupling_size_MHz": 68.1, "highest_NQR_line_MHz": 34.1}, "Ba3": {"Vzz_1e21_V_per_m2": 3.65, "asymmetry": 0.17, "isotope": "137Ba", "quadrupole_coupling_size_MHz": 20.8, "highest_NQR_line_MHz": 10.5}, "Ba4": {"Vzz_1e21_V_per_m2": 2.24, "asymmetry": 0.6, "isotope": "137Ba", "quadrupole_coupling_size_MHz": 12.8, "highest_NQR_line_MHz": 6.76}, "Se1": {"Vzz_1e21_V_per_m2": 0.74, "asymmetry": 0.87}, "Se2": {"Vzz_1e21_V_per_m2": 2.36, "asymmetry": 0.09}, "Se3": {"Vzz_1e21_V_per_m2": 1.52, "asymmetry": 0.31}, "S": {"Vzz_1e21_V_per_m2": 1.78, "asymmetry": 0.3, "Vzz_axis": "along c", "isotope": "33S", "quadrupole_coupling_size_MHz": 2.98, "highest_NQR_line_MHz": 1.51}}}, "ground_state": {"method": "r²SCAN+rVV10", "program": "dft", "energy_above_hull_meV_per_atom": 83, "magnetic_order": "ferromagnetic", "kind_of_order_is_decided_in_this_method": false}, "notes_on_the_results": {"notes": ["By Löwdin's projections, S's p orbital along the axis of Vzz holds 1.62 electrons, and the two across it 1.62 each on average. These counts move charge from anions to cations, so they compare only between sites with like neighbours, and to about 0.03 electron. In our tests an imbalance of under 0.2 electron followed the gradient poorly.", "At Ba1, Ba2, Ba3, Ba4, Se1, Se2 and Se3, a coarser mesh of k-points may change the gradient by up to a quarter, or by 0.04 × 10²¹ V/m² where it is small.", "Where the asymmetry is near 1, Vzz's sign and axis say little.", "The remaining notes are on the crystal's structure and ground state.", "The magnetic order is undecided, since a rougher run with opposed spins, which are slight within the atomic spheres, ended near or below parallel spins and wasn't followed up."]}, "run_times": {"this_property": ["r²SCAN+rVV10 single point with electric field gradients, 2 runs (26 atoms, spin-polarised): 2.3 min (54 k-points) and 6.0 min (160 k-points) on 16 vCPUs.", "r²SCAN+rVV10 single point (26 atoms, 96 k-points, spin-polarised): 3.9 min on 16 vCPUs (Intel Xeon).", "Together these used 3.3 vCPU-hours."]}}